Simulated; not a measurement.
{"formula": "Na6Ge2Se7", "space_group": "C2/c", "property": "Bader charges", "method": {"name": "r²SCAN+rVV10, with Bader's analysis of the density", "program": "our DFT code", "known_error": "In our tests on over 100 crystals, our DFT code's and VASP's mean charges of an element differed by 0.01 e in the median, and by about 0.3 e at most, in perchlorates, where our DFT code's match a calculation with all the electrons."}, "notes": ["Sites are numbered by element in the order of the structure's list, and are given only where an element's atoms differ by 0.05 e or more.", "A Bader charge is not an oxidation state: in a salt it's usually smaller, and in an alloy it also counts how the atoms share the space.", "Our own script averages the atoms' charges, and gives any maximum of the density on a bond between two like atoms of a non-metal or metalloid to those atoms.", "The remaining notes are on the crystal's structure and ground state.", "The gap in r²SCAN+rVV10 is typically 20 to 30% too narrow, by our tests."], "structure": {"cell": {"a": 9.359, "b": 10.889, "c": 15.703, "beta": 104.58}, "sites": [["Na", "4a", 0, 0, 0], ["Na", "4e", 0, 0.0804, 0.25], ["Na", "8f", 0.1198, 0.3551, 0.575], ["Na", "8f", 0.2256, 0.2218, 0.86], ["Ge", "8f", 0.158, 0.4175, 0.3625], ["Se", "4e", 0, 0.5404, 0.25], ["Se", "8f", 0.0493, 0.238, 0.397], ["Se", "8f", 0.1237, 0.127, 0.6789], ["Se", "8f", 0.196, 0.4328, 0.9744]], "relaxed_in": "r²SCAN+rVV10", "starting_structure": "a measured one from the Crystallography Open Database"}, "values": {"mean_charges_e": {"Na": 0.86, "Ge": 1.05, "Se": -1.03}, "charges_of_unlike_sites_e": {"Se1": -0.78, "Se2": -1.06, "Se3": -1.07, "Se4": -1.09}, "mean_basin_volumes_Å3": {"Na": 10.5, "Ge": 15.4, "Se": 41.9}}, "ground_state": {"method": "r²SCAN+rVV10", "program": "our DFT code", "energy_above_hull_meV_per_atom": 0, "magnetic_order": "none"}, "run_times": {"this_property": ["Our DFT code, r²SCAN+rVV10 single point with Bader charges (30 atoms, 60 k-points): 32 s on 16 vCPUs (AMD EPYC)."]}}